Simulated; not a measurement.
{"material": "amorphous SiO₂/largely crystalline HfO₂ with an oxide layer of 50% Ca and 50% Dy", "family": "dipole layers between amorphous silica and largely crystalline hafnia", "design": {"dopant": "Ca", "codopant": "Dy", "share": 50}, "added_cations_1e14_per_cm2": {"Ca": 3.63, "Dy": 3.63}, "method": "Learned potentials made this structure. NEP89 quenched the two films, and PET-MAD relaxed them, and then, with every mass set to 25 u, melted the middle of the stack at 5000 K, held it at 3200 K for 4.5 ps, cooled it to 1400 K in 9 ps and then to 100 K, and relaxed it. r²SCAN in our DFT code at 500 eV (PAW, Γ point, dipole correction) then relaxed it for up to 12 steps, towards 0.12 eV/Å. Atoms tagged 0 stayed where the potentials put them, and those tagged 2 moved as one body. The undoped stacks' and crystalline oxides' values were calculated beforehand in our DFT code, with the same PAW files. A threshold shift is the vacuum step of a blank, which is the same stack with a layer of HfO₂, less this stack's. The learned potential is poor for open 4f shells, so it melted Y in place of Dy, and only the DFT relaxation tells the two apart. There Dy is trivalent, with its 4f electrons held in the core, so their levels are left out of the gap.", "check_against_measurements": "This method missed its check: for six elements, differences between mean shifts were 0.32 V off, where 0.25 was allowed and predicting no change gives 0.44. That supports a large change's direction, and not its size. The other quantities are unchecked. No measured shift was compared for Ca. Measured with Dy alone, in other stacks: about −0.25 V from a 1 nm cap, of which an unknown share reached the interface (Van Elshocht et al., Journal of Vacuum Science and Technology B 27, 209, 2009).", "limits": "There is no silicon channel, gate metal or fixed charge, and the layer was put at the interface by hand. The potentials have no explicit long-range electrostatics. PET-MAD's energies favour large dipoles more than r²SCAN's do, so it probably exaggerates differences between layers. The slab's free faces can set its gap. The melt's height is fixed by an assumed volume for each oxide, which the added thickness mostly repeats.", "note": "This is one small glass. Its step scatters from glass to glass by 0.6 to 1.2 V, depending on the layer, so only the mean of many is a prediction. A state's shares are as our DFT code divides it among the atoms, and another division would give other shares.", "caution": "Some of these results are doubtful; see the notes after them.", "zero_of_the_shifts": "The blank only adds HfO₂ to HfO₂, which should shift nothing, yet its vacuum step lies 0.26 ± 0.05 V from that of the stack with no layer, for an unknown cause. So the zero of these shifts is unsure by about that much, and those from the blank were mostly more negative than the measured ones.", "threshold_shift_of_all_cells_V": {"mean": -0.68, "standard_error": 0.082, "cells": 128, "mean_from_the_stack_with_no_layer": -0.415}, "r2SCAN": {"vacuum_step_hafnia_less_silica_eV": -0.443, "slab_gap_eV": 4.341, "highest_filled_state_shares": {"O": 0.95, "Si": 0.0, "Hf": 0.05, "Dy": 0.0, "Ca": 0.0}, "lowest_empty_state_shares": {"O": 0.63, "Si": 0.09, "Hf": 0.15, "Dy": 0.04, "Ca": 0.09}, "threshold_shift_V": -1.453, "largest_force_left_eV_per_angstrom": 0.1, "dopants": {"Ca": {"effective_coordination_number": 3.94, "oxygen_bond_angstrom": 2.333, "share_of_its_oxygens_on_Si": 0.65, "share_of_its_oxygens_on_Hf": 0.53}, "Dy": {"effective_coordination_number": 5.51, "oxygen_bond_angstrom": 2.266, "share_of_its_oxygens_on_Si": 0.55, "share_of_its_oxygens_on_Hf": 0.64}}, "Si_O_Si_bridges": 38, "oxygens_on_one_Si": 20, "O_O_bonds": 0}, "structure_from_the_learned_potentials": {"cell_angstrom": [10.5, 10.5, 29.0], "elements": "O O O O Si Si O Si Si Si Si O O Si O O O O Si O O O Si O O O Si Si O Si Si Si Si O O O O Si O O O Si O Si O O O O Si O O O O O O Si Si O Si O O O O O Si O O O O Si O O Hf O O O O O O O O O O O O O O Hf O Hf O Hf O O Hf O O O O O Hf Hf O Hf O O O O O Hf O Hf Hf Hf O Hf O Hf O Hf O O O O O O Hf Hf Hf O Hf O O O Hf Hf Hf O O O O Hf Hf O Dy Ca Dy O O O Dy O O Ca Ca O O O Ca O O Dy", "tags": "111001101011111101001001001001000101011101111011100000110100111010100101112111121122211222112212121121212222222112221212121211122212112121121112111111111111111111", "positions_angstrom": [[1.928, 3.982, 11.08], [7.631, 8.345, 13.393], [2.72, 7.093, 12.787], [1.158, 9.436, 7.287], [10.282, 9.322, 8.093], [6.732, 7.257, 12.596], [2.786, 2.035, 12.78], [3.871, 9.848, 6.601], [1.795, 3.38, 12.581], [7.702, 5.45, 6.553], [4.085, 0.127, 9.448], [3.784, 7.749, 10.483], [1.322, 6.485, 10.594], [9.507, 3.95, 16.492], [5.161, 2.443, 11.458], [3.413, 9.48, 14.819], [6.388, 6.367, 6.354], [1.665, 8.964, 11.399], [8.786, 3.986, 8.946], [4.925, 8.612, 6.431], [10.252, 4.527, 9.502], [4.45, 1.598, 8.923], [5.206, 7.167, 7.114], [0.149, 3.07, 12.653], [5.641, 7.363, 8.679], [8.546, 9.056, 5.513], [2.372, 7.529, 11.283], [4.771, 2.083, 7.41], [7.656, 3.997, 5.818], [1.27, 4.969, 9.96], [1.164, 9.407, 5.675], [3.706, 4.853, 8.009], [9.131, 0.048, 5.916], [4.789, 4.802, 9.205], [3.899, 6.18, 7.074], [7.838, 3.479, 10.18], [9.299, 10.493, 7.546], [1.055, 10.176, 17.792], [8.43, 1.528, 12.643], [9.223, 5.366, 15.71], [9.624, 7.906, 7.633], [0.279, 9.725, 11.194], [10.01, 7.058, 13.827], [10.013, 1.542, 12.745], [0.01, 0.959, 14.171], [0.422, 7.996, 5.267], [3.284, 0.511, 10.777], [6.471, 7.624, 11.022], [5.301, 8.125, 10.037], [3.931, 3.467, 7.178], [6.352, 2.299, 7.277], [4.395, 0.877, 6.366], [0.125, 0.099, 5.21], [2.744, 9.601, 5.417], [9.674, 9.165, 12.221], [4.079, 1.347, 11.973], [9.46, 7.758, 5.997], [5.292, 7.667, 13.284], [7.792, 2.586, 6.624], [8.871, 6.288, 5.777], [2.979, 4.504, 18.062], [7.079, 10.47, 15.549], [9.473, 9.194, 15.046], [8.246, 1.367, 5.634], [4.114, 6.496, 13.363], [8.867, 2.793, 7.835], [5.438, 9.769, 9.87], [2.251, 5.004, 8.708], [7.91, 5.144, 8.158], [9.253, 8.452, 13.607], [3.472, 9.816, 8.189], [10.322, 9.463, 9.674], [1.732, 2.792, 18.375], [5.693, 6.137, 19.148], [1.428, 9.473, 23.787], [8.007, 7.922, 17.77], [0.282, 0.72, 16.789], [1.833, 6.43, 16.429], [5.273, 4.168, 16.491], [6.671, 5.975, 23.79], [3.229, 9.397, 20.181], [10.492, 2.191, 19.191], [1.743, 7.723, 21.971], [9.486, 9.478, 23.738], [9.482, 5.982, 23.745], [8.183, 2.48, 20.176], [5.71, 9.346, 19.317], [5.523, 0.725, 23.359], [4.273, 4.232, 21.777], [8.115, 5.978, 22.268], [5.442, 8.418, 16.211], [1.9, 6.14, 18.572], [4.273, 0.725, 21.772], [6.999, 4.227, 21.975], [9.036, 0.718, 15.723], [6.998, 0.726, 21.974], [3.107, 6.107, 20.191], [4.229, 5.985, 23.736], [8.529, 5.956, 20.087], [4.786, 1.344, 14.941], [5.527, 4.227, 23.362], [4.11, 0.557, 19.423], [6.997, 7.727, 21.977], [5.332, 10.022, 14.502], [1.746, 0.725, 21.97], [9.525, 0.727, 21.784], [9.485, 2.476, 23.739], [6.672, 9.477, 23.79], [1.744, 4.229, 21.965], [2.861, 9.474, 22.254], [4.23, 9.478, 23.727], [9.116, 0.753, 19.552], [4.597, 7.726, 19.747], [0.28, 0.725, 23.365], [9.524, 4.229, 21.785], [5.523, 7.726, 23.363], [8.202, 0.459, 17.749], [0.281, 4.226, 23.366], [4.885, 0.241, 17.481], [0.278, 7.724, 23.369], [8.266, 9.493, 20.183], [1.427, 5.972, 23.789], [0.81, 4.569, 19.342], [1.428, 2.479, 23.782], [5.256, 2.322, 18.795], [2.982, 2.45, 20.032], [3.366, 7.998, 16.162], [2.864, 5.977, 22.257], [8.113, 9.477, 22.266], [4.23, 2.478, 23.726], [9.417, 4.078, 19.686], [6.672, 2.476, 23.786], [7.333, 5.775, 12.595], [2.015, 4.301, 13.847], [8.115, 2.476, 22.265], [9.132, 7.799, 19.476], [2.862, 2.478, 22.252], [3.436, 7.582, 18.118], [8.845, 2.725, 15.642], [9.526, 7.724, 21.784], [0.104, 7.051, 18.377], [4.978, 2.225, 16.731], [6.621, 9.543, 17.478], [4.272, 7.725, 21.774], [4.618, 4.252, 19.58], [6.84, 5.751, 17.214], [2.914, 4.564, 15.782], [5.041, 0.184, 12.615], [3.922, 6.392, 14.971], [0.019, 9.706, 18.958], [10.32, 7.334, 16.135], [0.6, 3.72, 16.746], [2.982, 2.421, 16.607], [2.164, 0.871, 15.07], [7.079, 1.288, 10.994], [0.304, 0.807, 11.491], [1.548, 9.019, 16.757], [4.594, 5.238, 12.543], [9.276, 4.956, 13.46], [2.263, 0.623, 18.375], [8.602, 4.193, 17.844], [5.864, 4.486, 10.967]]}, "structure_after_r2SCAN": {"cell_angstrom": [10.5, 10.5, 29.0], "elements": "O O O O Si Si O Si Si Si Si O O Si O O O O Si O O O Si O O O Si Si O Si Si Si Si O O O O Si O O O Si O Si O O O O Si O O O O O O Si Si O Si O O O O O Si O O O O Si O O Hf O O O O O O O O O O O O O O Hf O Hf O Hf O O Hf O O O O O Hf Hf O Hf O O O O O Hf O Hf Hf Hf O Hf O Hf O Hf O O O O O O Hf Hf Hf O Hf O O O Hf Hf Hf O O O O Hf Hf O Dy Ca Dy O O O Dy O O Ca Ca O O O Ca O O Dy", "tags": "111001101011111101001001001001000101011101111011100000110100111010100101112111121122211222112212121121212222222112221212121211122212112121121112111111111111111111", "positions_angstrom": [[1.837, 3.91, 11.084], [7.553, 8.147, 13.393], [2.67, 6.976, 12.776], [1.158, 9.436, 7.287], [10.282, 9.322, 8.093], [6.615, 7.101, 12.604], [2.724, 1.944, 12.763], [3.871, 9.848, 6.601], [1.734, 3.277, 12.585], [7.702, 5.45, 6.553], [4.075, 0.124, 9.446], [3.727, 7.717, 10.457], [1.294, 6.448, 10.583], [9.256, 3.666, 16.539], [5.167, 2.244, 11.513], [3.171, 9.166, 14.88], [6.388, 6.367, 6.354], [1.631, 8.907, 11.444], [8.786, 3.986, 8.946], [4.925, 8.612, 6.431], [10.246, 4.512, 9.478], [4.45, 1.598, 8.923], [5.206, 7.167, 7.114], [0.104, 2.924, 12.707], [5.641, 7.363, 8.679], [8.546, 9.056, 5.513], [2.341, 7.476, 11.293], [4.771, 2.083, 7.41], [7.656, 3.997, 5.818], [1.259, 4.936, 9.958], [1.164, 9.407, 5.675], [3.706, 4.853, 8.009], [9.131, 0.048, 5.916], [4.785, 4.783, 9.208], [3.899, 6.18, 7.074], [7.824, 3.46, 10.16], [9.299, 10.493, 7.546], [0.798, 9.861, 17.868], [8.326, 1.546, 12.596], [9.012, 5.064, 15.713], [9.624, 7.906, 7.633], [0.206, 9.594, 11.235], [9.864, 6.804, 13.871], [9.895, 1.43, 12.801], [-0.212, 0.78, 14.223], [0.422, 7.996, 5.267], [3.225, 0.47, 10.746], [6.358, 7.594, 11.075], [5.246, 8.099, 10.04], [3.931, 3.467, 7.178], [6.352, 2.299, 7.277], [4.395, 0.877, 6.366], [0.125, 0.099, 5.21], [2.744, 9.601, 5.417], [9.642, 8.934, 12.249], [4.014, 1.202, 12.013], [9.46, 7.758, 5.997], [5.202, 7.426, 13.382], [7.792, 2.586, 6.624], [8.871, 6.288, 5.777], [2.71, 4.182, 18.136], [6.854, 10.15, 15.597], [9.346, 8.952, 15.08], [8.246, 1.367, 5.634], [3.985, 6.276, 13.411], [8.867, 2.793, 7.835], [5.41, 9.748, 9.882], [2.251, 5.004, 8.708], [7.91, 5.144, 8.158], [9.168, 8.224, 13.627], [3.472, 9.816, 8.189], [10.295, 9.399, 9.685], [1.448, 2.477, 18.434], [5.397, 5.81, 19.235], [1.128, 9.13, 23.864], [7.74, 7.591, 17.831], [0.043, 0.412, 16.856], [1.583, 6.119, 16.479], [4.984, 3.876, 16.541], [6.37, 5.632, 23.866], [2.941, 9.069, 20.246], [10.2, 1.869, 19.245], [1.442, 7.38, 22.047], [9.186, 9.135, 23.814], [9.182, 5.639, 23.821], [7.898, 2.144, 20.243], [5.434, 8.997, 19.386], [5.223, 0.382, 23.435], [3.973, 3.89, 21.854], [7.815, 5.636, 22.345], [5.186, 8.134, 16.287], [1.626, 5.812, 18.627], [3.972, 0.383, 21.849], [6.698, 3.884, 22.051], [8.801, 0.42, 15.809], [6.697, 0.384, 22.05], [2.806, 5.785, 20.262], [3.928, 5.642, 23.812], [8.24, 5.62, 20.16], [4.507, 1.027, 15.054], [5.226, 3.884, 23.438], [3.821, 0.236, 19.512], [6.696, 7.384, 22.053], [5.089, 9.738, 14.566], [1.446, 0.382, 22.047], [9.225, 0.384, 21.86], [9.184, 2.134, 23.816], [6.371, 9.134, 23.867], [1.443, 3.886, 22.041], [2.56, 9.132, 22.331], [3.929, 9.135, 23.804], [8.845, 0.419, 19.644], [4.302, 7.401, 19.829], [-0.02, 0.382, 23.442], [9.224, 3.886, 21.862], [5.222, 7.383, 23.439], [7.945, 0.138, 17.82], [-0.019, 3.883, 23.442], [4.635, -0.06, 17.577], [-0.022, 7.381, 23.445], [7.987, 9.154, 20.251], [1.127, 5.629, 23.865], [0.528, 4.239, 19.403], [1.127, 2.136, 23.858], [4.963, 2.02, 18.876], [2.69, 2.119, 20.109], [3.123, 7.695, 16.232], [2.563, 5.634, 22.333], [7.813, 9.134, 22.343], [3.93, 2.135, 23.803], [9.138, 3.741, 19.757], [6.371, 2.134, 23.862], [7.198, 5.611, 12.513], [1.95, 4.213, 13.836], [7.815, 2.134, 22.341], [8.845, 7.453, 19.55], [2.562, 2.135, 22.329], [3.178, 7.24, 18.179], [8.573, 2.413, 15.75], [9.225, 7.381, 21.861], [-0.166, 6.736, 18.45], [4.708, 1.933, 16.827], [6.36, 9.239, 17.562], [3.972, 7.382, 21.851], [4.309, 3.933, 19.678], [6.555, 5.46, 17.327], [2.713, 4.284, 15.846], [4.806, -0.038, 12.706], [3.727, 6.128, 15.005], [-0.247, 9.392, 19.021], [10.064, 7.038, 16.214], [0.344, 3.418, 16.8], [2.719, 2.123, 16.678], [1.94, 0.558, 15.155], [7.134, 1.266, 10.865], [0.169, 0.666, 11.556], [1.301, 8.701, 16.845], [4.467, 5.047, 12.545], [9.111, 4.738, 13.445], [2.002, 0.306, 18.442], [8.362, 3.942, 17.896], [5.782, 4.333, 11.007]]}, "notes_on_the_results": {"known_limit": "Where our DFT code holds a lanthanide's 4f shell in the core, it uses pslibrary's PAW files with an added f projector. That projector was set by agreement with VASP, so a repeat in VASP isn't wholly independent. "}, "run_times": ["melt and quench of 2 cells with the learned potential PET-MAD, 64 runs (162 atoms): 2,986 to 5,353 s each on 4 vCPUs (AMD EPYC, Intel Xeon).", "r²SCAN relaxation in our DFT code, 128 runs (162 atoms): 137 to 1,012 s each on 16 vCPUs (AMD EPYC, Intel Xeon).", "HSE06 single point in our DFT code, 4 runs (162 atoms): 480 to 729 s each on 16 vCPUs (AMD EPYC)."]}